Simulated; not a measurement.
{"series": "Adatoms on Al(111) with Ni in a quarter of its top layer", "what_changes": "the adatom", "about": "These values are gathered from the members' own records, and the series may have further members that aren't given here. A pair of members is compared in the methods that have both. The methods disagree on it if two put it in opposite orders, each by more than any stated margin, and it's otherwise too close to tell if one is within that margin. Signs are counted likewise. A percentage is null where the mean size is within the margin. Agreement between methods doesn't show that they're right.", "quantities": [{"quantity": "adsorption energy, in eV", "methods_and_checks": ["Plane-wave PAW in the DFT code. Sites and paths were searched on a learned potential that was corrected to each member's first method, and were converged in every semilocal one, while any hybrid's values are single points. An adsorption energy is from the clean slab and the free atom, and is negative where the atom binds. Against 26 measured adsorption energies of metal atoms, nearly all on metals, r²SCAN+rVV10's median error is 26% (0.53 eV; always guessing the measured median gives 15%), and it binds too strongly in 21. That misses our mark of 10%."], "members": [{"member": "Co", "note": "Its own record lists a doubt, and the adatom is only metastable on the surface. In PBEsol its slab has a lower, reconstructed top layer, from which any adsorption energy counts.", "PBEsol": -4.437}, {"member": "Cu", "note": "Its own record lists a doubt, and the adatom is only metastable on the surface. In PBEsol and RPBE its slab has a lower, reconstructed top layer, from which any adsorption energy counts.", "PBEsol": -4.676, "RPBE": -3.609}, {"member": "Mo", "note": "Its own record lists a doubt, and the adatom is only metastable on the surface.", "PBEsol": -4.727}, {"member": "W", "note": "Its own record lists a doubt, and the adatom is only metastable on the surface.", "PBEsol": -6.846}]}]}